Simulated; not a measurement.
{"formula": "La3CuAg3", "space_group": "Imm2", "property": "Bader charges", "method": {"name": "r²SCAN, with Bader's analysis of the density", "program": "our DFT code", "known_error": "In our tests on over 100 crystals, our DFT code's and VASP's mean charges of an element differed by 0.01 e in the median, and by about 0.3 e at most, in perchlorates, where our DFT code's match a calculation with all the electrons."}, "notes": ["Sites are numbered by element in the order of the structure's list, and are given only where an element's atoms differ by 0.05 e or more.", "A Bader charge is not an oxidation state: in a salt it's usually smaller, and in an alloy it also counts how the atoms share the space.", "Our own script averages the atoms' charges, and gives any maximum of the density on a bond between two like atoms of a non-metal or metalloid to those atoms.", "Electrons between the atoms, as in an electride, count as an atom's unless the density has a maximum there."], "caution": "The crystal's structure or ground state is in some doubt; see the notes after the results.", "structure": {"cell": {"a": 3.923, "b": 4.662, "c": 20.085}, "sites": [["La", "2a", 0, 0, 0], ["La", "2a", 0, 0, 0.3722], ["La", "2b", 0, 0.5, 0.1788], ["Cu", "2b", 0, 0.5, 0.6159], ["Ag", "2a", 0, 0, 0.5486], ["Ag", "2a", 0, 0, 0.8228], ["Ag", "2b", 0, 0.5, 0.744]], "relaxed_in": "r²SCAN", "starting_structure": "a calculated one from the Alexandria database"}, "values": {"mean_charges_e": {"La": 1.27, "Cu": -0.68, "Ag": -1.04}, "charges_of_unlike_sites_e": {"La1": 1.15, "La2": 1.16, "La3": 1.5, "Ag1": -1.19, "Ag2": -1.11, "Ag3": -0.83}, "mean_basin_volumes_Å3": {"La": 26.4, "Cu": 20.5, "Ag": 28.0}}, "ground_state": {"method": "r²SCAN", "program": "our DFT code", "energy_above_hull_meV_per_atom": 24, "magnetic_order": "ferromagnetic", "kind_of_order_is_decided_in_this_method": false}, "notes_on_the_results": {"notes": ["The remaining notes are on the crystal's structure and ground state.", "The magnetic order is undecided, since a rougher run with opposed spins, which are slight within the atomic spheres, ended near or below parallel spins and wasn't followed up. DFT often gives a metal weak moments that the real one lacks, so this one's may not be real."]}, "run_times": {"this_property": ["Our DFT code, r²SCAN single point with Bader charges (7 atoms, 480 k-points, spin-polarised): 73 s on 16 vCPUs (AMD EPYC)."]}}